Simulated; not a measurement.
{"film": "amorphous In–Ga–Zn oxide (In:Ga:Zn = 2:1:2)", "defect": "one added H", "method": "Plane-wave PAW DFT in VASP 6.6.1, with the potentials In_d, Ga_d_GW, Zn, O and H, at 450 eV, in a periodic amorphous cell of about 72 metal atoms, made self-consistent at the one k-point (¼, ¼, ¼). Each run begins with a rough one in PBEsol, which in a charged cell gives a BRMIX warning, as it starts from neutral atoms. Every run is a single point at a structure that r²SCAN relaxed in our DFT code, in a cell that a learned potential had quenched. A defect's structure is a minimum from a search about one site. It needn't be the lowest there, nor its charge the stable one. The cell has one defect for about 100 O, and a uniform background cancels any charge. Its O are matched to the perfect film's by the least movement, which also names any vacant site, and a distance from the defect is from the nearest of that site and its H. r²SCAN and LAK are meta-GGAs, and HSE06 is a screened hybrid. A shift is a core electron's binding energy, as XPS sees it, less its element's mean in the perfect cell. An initial-state shift has no hole, and is that of the depth of r²SCAN's 1s level, for the metals too. A shift with the hole comes from the cost in total energy of taking an electron from one atom's O 1s, In 3d, Ga 2p or Zn 2p shell and out of the cell, while the valence electrons relax, without spin, and the atoms and the other core electrons are held. That cost less the 1s level's depth is set against its mean over eight O, or two atoms of that metal, drawn at random from the perfect cell, and the difference is added to the initial-state shift. A defect's cell is aligned with the perfect one on the levels of the half of the atoms that lie furthest from the defect. The atoms described are any hydroxyl's O, the nearest metal to any H on metal and, where electrons are trapped, the nearby metal or pair of metals whose spheres gain most s electrons in r²SCAN. Beside an H, those must also match the metals that hold the electrons in our DFT code. If that leaves no O or no metal, the most changed one is added, which is that within 4 Å whose 1s level the defect moves most, up or down. In, Ga and Zn count as bonded to O within 2.65, 2.35 and 2.5 Å, and to H within 2.45, 2.2 and 2.25, and H to O within 1.3.", "film's_making": "The film is modelled by 7 cubic, periodic and stoichiometric cells of 161 atoms, with no surface and no hydrogen of their own. A learned potential cooled each from a melt, at 10 K/ps from 1,900 to 700 K, at no pressure. 1 more of this film's cells was dropped for beginning to crystallise. r²SCAN relaxed the cells to zero pressure, though a cube keeps a shear stress of about 1 GPa, and aged them: it put a vacancy (neutral, and +2) or a proton at each O, or a hydride beside each metal atom, relaxed, undid that and relaxed again, and kept any form that was over 0.04 eV lower with no O–O or metal–metal bond. A wider search can still find lower ones. A sputtered or ALD film isn't made so, and its structure may differ.", "known_errors": "An initial-state shift can have the wrong sign beside a defect: in our first 450 or so defects, r²SCAN's hole added 0.4 to 1.0 eV at a hydroxyl, and took 0.3 to 1.0 eV from a metal with trapped electrons, 0.2 ± 0.1 from a hydride's metal and 0.1 ± 0.2 from an O beside a vacancy. Beside a charged defect that was alone, with no free carriers, the shifts would be roughly 0.2 eV higher for each positive charge and lower for each negative one, which can be 100% of them, and that isn't added. The few drawn atoms leave the zero of the shifts with a hole unsure by about 0.04 eV, or 8% of a shift of 0.5 eV. In five defects' cells, a cutoff of 600 eV or four k-points moved r²SCAN's shifts by at most 0.01 eV, or 2% of their mean size. Between gases, such shifts were within about 5% of those of PySCF with all electrons, though each metal had only two or three gases. No larger cell was tried, and no second code has repeated a film.", "lab_check": "Against hydroxyls' measured O 1s shifts in eight crystalline hydroxides and oxyhydroxides, r²SCAN's were 14% (0.16 eV) off on average, mostly too small, which passes our bar of 25%. LAK's and HSE06's were 12% off. In amorphous InGaZnO₄, ZnGa₂O₄ and ZnAl₂O₄, seven separations of O 1s from a metal's line, less the same in that metal's own oxide, were 92% (0.23 eV) off in r²SCAN, which misses that bar, though the sources themselves scatter by 0.1 to 0.3 eV. The shifts of metal–metal bonds in GaSe and InSe had the right sign and were 33% too small, but are too few for a test. No shift at a vacancy or a hydride was checked.", "series": "XPS shifts: added H atoms in amorphous In–Ga–Zn oxide (In:Ga:Zn = 2:1:2)", "cell": {"name": "cell 3, site 75", "atoms_with_no_defect": "In28 Ga14 Zn28 O91", "side_Å": 12.62, "film's_density_g/cm³": 6.03}, "charge": "−1", "hydrogen_is": "a hydroxyl", "atoms_within_4_Å_of_the_defect_or_described_below,_by_their_numbers_in_this_cell,_xyz_in_Å": "H 161: 0.00 0.00 0.00; O 154: 0.60 -0.31 -0.70; O 151: -1.75 -1.57 0.21; Zn 52: 2.32 0.61 -0.54; In 15: -2.44 0.68 -0.40; Ga 34: -0.53 -1.94 1.64; Zn 62: 0.23 1.30 -2.27; Zn 53: -0.77 2.56 0.48; O 80: -1.43 0.21 -2.34; O 75: -0.89 -0.43 2.61; In 14: -1.06 -1.86 -1.82; O 109: 2.13 0.58 2.11; O 127: 1.24 -2.44 1.40; Ga 31: 0.51 0.68 2.98; O 152: 0.56 3.03 -1.15; O 119: 3.25 -1.09 -0.10; O 145: 2.16 0.92 -2.56; O 103: -0.27 2.35 2.55; O 160: 0.35 -3.34 -1.52; In 12: 2.26 -2.93 -0.83; O 73: 3.16 2.20 0.13", "about_this_form": ["In r²SCAN this form's highest filled level lies over the conduction edge or within 0.3 eV of it, so in a larger cell the band may take its electrons.", "Its H is bonded as at charge +1, and metals nearby trap the two further electrons. Except in Ga-rich films with no In, such forms nearly always lie over their site's form at +1 in HSE06, even with the Fermi level at the conduction edge."], "atoms": [{"line": "O 1s of atom 154", "is": "a hydroxyl's O", "neighbours_(and_how_many_O_each_metal_has)": "Zn at 1.96 Å (4 O), Zn at 2.28 Å (5 O), In at 2.53 Å (6 O); H at 0.968 Å", "from_the_defect_Å": 0.97, "in_the_perfect_film": "Zn at 1.95 Å (5 O), Zn at 2.10 Å (5 O), Zn at 2.11 Å (5 O), In at 2.22 Å (6 O)", "moved_from_there_Å": 1.74, "initial-state_shift_in_r²SCAN_eV": 0.07, "of_which_the_change_from_the_perfect_film_eV": 0.3, "shift_with_the_hole_eV": {"r²SCAN": 0.5, "LAK": 0.58, "HSE06": 0.43}}, {"line": "In 3d of atom 15", "is": "a metal with a share of the trapped electrons", "neighbours": "O at 2.16, 2.24, 2.24, 2.29 and 2.43 Å; nearest metal Zn at 2.66 Å", "from_the_defect_Å": 2.57, "in_the_perfect_film": "O at 2.13, 2.16, 2.22, 2.23, 2.24 and 2.26 Å; nearest metal Zn at 3.08 Å", "moved_from_there_Å": 0.24, "s_electrons_gained_in_r²SCAN": 0.15, "initial-state_shift_in_r²SCAN_eV": -0.03, "of_which_the_change_from_the_perfect_film_eV": -0.05, "shift_with_the_hole_eV": {"r²SCAN": -0.65, "LAK": -0.69, "HSE06": -0.78}}, {"line": "Zn 2p of atom 53", "is": "a metal with a share of the trapped electrons", "neighbours": "O at 2.01, 2.14 and 2.16 Å; nearest metal In at 2.66 Å", "from_the_defect_Å": 2.72, "in_the_perfect_film": "O at 1.95, 2.01, 2.02, 2.09 and 2.36 Å; nearest metal Ga at 2.77 Å", "moved_from_there_Å": 0.69, "s_electrons_gained_in_r²SCAN": 0.09, "initial-state_shift_in_r²SCAN_eV": 0.94, "of_which_the_change_from_the_perfect_film_eV": 1.06, "shift_with_the_hole_eV": {"r²SCAN": 0.24, "LAK": 0.18, "HSE06": 0.17}}], "other_atoms_within_4_Å": {"columns": "the atom (and its neighbours), its distance from the defect in Å, its initial-state shift in r²SCAN, and the change in that from the perfect film, in eV", "rows": ["O 151 (In2GaZn) 2.36 0.20 -0.39", "Zn 52 (4 O, was 5 O) 2.46 -0.09 -0.05", "Ga 34 (4 O) 2.59 0.28 -0.06", "Zn 62 (5 O) 2.63 0.02 0.16", "O 80 (In2Zn2) 2.75 0.09 -0.10", "O 75 (InGa2) 2.79 0.05 -0.10", "In 14 (6 O, was 5 O) 2.81 -0.14 -0.11", "O 109 (In2Ga, was In2GaZn) 3.05 0.04 -0.36", "O 127 (In3Ga) 3.07 0.20 -0.11", "Ga 31 (4 O) 3.10 0.00 0.02", "O 152 (Ga2Zn2) 3.29 0.33 0.53", "O 119 (In2Zn2) 3.43 0.17 -0.12", "O 145 (InZn3) 3.47 -0.37 0.14", "O 103 (Ga2Zn2) 3.48 0.68 0.52", "O 160 (In3) 3.69 -0.25 -0.18", "In 12 (6 O) 3.79 0.27 -0.08", "O 73 (InGaZn) 3.86 -0.14 0.38"]}, "initial-state_shifts_in_r²SCAN_of_the_cell's_90_O_other_than_a_hydroxyl's": {"mean_change_from_the_perfect_film_of_the_11_within_4_Å_eV": 0.02, "greatest_eV": {"here": 0.68, "at_the_same_sites_in_the_perfect_film": 0.59}, "number_over_+0.8_eV": {"here": 0, "at_the_same_sites_in_the_perfect_film": 0}}, "rough_addition_to_the_shifts_beside_the_defect_if_it_were_alone,_with_no_background_or_free_carriers,_as_a_point_charge_in_the_film's_calculated_static_permittivity_eV": -0.2, "mean_seconds_for_one_hole_on_16_vCPUs,_with_the_last_two_starting_from_r²SCAN's_orbitals": {"the start in PBEsol": 239, "r²SCAN": 377, "LAK": 475, "HSE06": 2404}, "run_times": ["r²SCAN ground state, with core levels and field gradients, in VASP, 2 runs (161 to 162 atoms): 526 to 564 s each on 16 vCPUs (AMD EPYC, Intel Xeon).", "single points with a core hole in r²SCAN, then LAK, then HSE06, in VASP, 3 runs (162 atoms): 3,073 to 3,960 s each on 16 vCPUs (AMD EPYC, Intel Xeon).", "LAK ground state, with core levels and field gradients, in VASP (162 atoms): 1,150 s on 16 vCPUs (AMD EPYC).", "HSE06 ground state, with core levels and field gradients, in VASP (162 atoms): 2,753 s on 16 vCPUs (Intel Xeon)."]}